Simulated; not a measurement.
{"formula": "Re2O4Cl5", "space_group": "P1", "property": "Bader charges", "method": {"name": "r²SCAN+rVV10, with Bader's analysis of the density", "program": "our DFT code", "known_error": "In our tests on over 100 crystals, our DFT code's and VASP's mean charges of an element differed by 0.01 e in the median, and by about 0.3 e at most, in perchlorates, where our DFT code's match a calculation with all the electrons."}, "notes": ["Sites are numbered by element in the order of the structure's list, and are given only where an element's atoms differ by 0.05 e or more.", "A Bader charge is not an oxidation state: in a salt it's usually smaller, and in an alloy it also counts how the atoms share the space.", "Our own script averages the atoms' charges, and gives any maximum of the density on a bond between two like atoms of a non-metal or metalloid to those atoms.", "The values leave out spin–orbit coupling.", "The remaining notes are on the crystal's structure and ground state.", "r²SCAN+rVV10 can choose the wrong magnetic order, or give one to a crystal that really has none."], "caution": "The crystal's structure or ground state is in some doubt; see the notes after the results.", "structure": {"cell": {"a": 5.776, "b": 5.838, "c": 7.603, "alpha": 70.55, "beta": 80.14, "gamma": 86.19}, "sites": [["Re", "1a", 0, 0, 0], ["Re", "1a", 0.3357, 0.4797, 0.5611], ["O", "1a", 0.0886, 0.5588, 0.4629], ["O", "1a", 0.2623, 0.299, 0.7935], ["O", "1a", 0.4683, 0.7333, 0.5523], ["O", "1a", 0.814, 0.7908, 0.1465], ["Cl", "1a", 0.1292, 0.1473, 0.209], ["Cl", "1a", 0.3409, 0.7778, 0.9923], ["Cl", "1a", 0.5779, 0.2847, 0.4046], ["Cl", "1a", 0.7539, 0.3314, 0.9267], ["Cl", "1a", 0.9595, 0.9533, 0.7173]], "relaxed_in": "r²SCAN+rVV10", "starting_structure": "a calculated one from the Materials Project"}, "values": {"mean_charges_e": {"Re": 2.57, "O": -0.77, "Cl": -0.41}, "charges_of_unlike_sites_e": {"Re1": 2.36, "Re2": 2.77, "O1": -0.76, "O2": -0.92, "O3": -0.76, "O4": -0.65, "Cl1": -0.42, "Cl2": -0.41, "Cl3": -0.34, "Cl4": -0.43, "Cl5": -0.45}, "mean_basin_volumes_Å3": {"Re": 11.9, "O": 17.0, "Cl": 29.1}}, "ground_state": {"method": "r²SCAN+rVV10", "program": "our DFT code", "energy_above_hull_meV_per_atom": 6, "magnetic_order": "ferromagnetic", "kind_of_order_is_decided_in_this_method": false}, "notes_on_the_results": {"notes": ["The remaining notes are on the crystal's structure and ground state.", "The magnetic order is undecided, since the lowest states are too close to rank with confidence.", "The gap depends on the order: in r²SCAN+rVV10 and on the same k-points, another state, with opposed spins and no net moment, has a gap that is 0.06 eV wider.", "Where a spin is spread over several atoms, as here, the gap in r²SCAN+rVV10 was typically about half of HSE06's in our tests."]}, "run_times": {"this_property": ["Our DFT code, r²SCAN+rVV10 single point with Bader charges (11 atoms, 196 k-points, spin-polarised): 47 s on 16 vCPUs (AMD EPYC)."]}}